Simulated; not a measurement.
{"formula": "SrRuOsP2", "space_group": "I-4m2", "property": "optical response and colour of a metal", "method": {"name": "r²SCAN", "program": "dft", "known_error": "In our tests on 21 metals, its reflectance near 633 nm missed the measured one by 4 percentage points in the median, but by 19 to 28 in copper, TiN and AuAl₂, and in an earlier test by 38 in VN."}, "notes": ["The spectrum is that of independent particles, without local fields or spin–orbit coupling. The free electrons' damping isn't calculated, but taken as 0.1 eV. The transitions between bands are smeared by 0.1 eV, and their lifetimes, which would smooth peaks and dips, are left out.", "A reflectance is a flat surface's at normal incidence, and the colour is that of its mirror reflection in daylight. They and ε are means over polarisations. The film is free-standing and has that mean ε, and the sunlight is AM1.5G. The sphere is far smaller than the wavelength, and a value for a range is a mean over photon energy. The dip is the lowest clear local minimum from 390 to 750 nm, and its place is only rough.", "The lowest plasmon is taken as the first energy at which ε₁ rises through zero with an ε₂ under 2, or under 5 if that zero is sharp. The strongest peak of energy loss can lie far higher. Over 8 eV ε₁ often grazes zero, so the plasmon can be many eV wide, and another zero could have counted. Its energy hasn't been tested against measurement."], "values": {"unscreened_plasma_energy_of_free_electrons_eV": 3.73, "least_unscreened_plasma_energy_over_polarisations_eV": 3.29, "polarisation_of_plasmon_and_onset": "across c", "lowest_plasmon_eV": 18.11, "interband_onset_eV": null, "reflectance_percent": {"450 nm": 40, "550 nm": 37, "633 nm": 44, "650 nm": 45}, "permittivity_at_633_nm": {"ε1": 5.2, "ε2": 13}, "dip_in_reflectance": {"wavelength_nm": 510, "reflectance_percent": 36}, "interband_ε2": {"0.5 eV": 12, "0.75 eV": 12, "1 eV": 12, "1.25 eV": 11, "1.5 eV": 13, "2 eV": 13, "3 eV": 12, "5 eV": 5.2}, "colour_CIELAB": {"L*": 68, "a*": 6, "b*": -1, "C*": 7}, "sunlight_absorbed_by_an_opaque_piece_percent": 56, "daylight_through_a_10_nm_film_percent": 36, "width_of_hyperbolic_range_eV": 0.0, "absorption_of_a_small_sphere_in_water_um2_per_um3": {"400 to 700 nm": 16, "700 to 1350 nm": 6.7}, "mean_interband_ε2_from_800_to_2500_nm": 12}, "structure": {"cell": {"a": 4.045, "c": 11.337}, "sites": [["Sr", "2a", 0, 0, 0], ["Ru", "2c", 0, 0.5, 0.25], ["Os", "2d", 0, 0.5, 0.75], ["P", "4e", 0, 0, 0.35]], "relaxed_in": "r²SCAN", "starting_structure": "a calculated one from the Alexandria database"}, "ground_state": {"method": "r²SCAN", "program": "dft", "energy_above_hull_meV_per_atom": 0, "magnetic_order": "none"}, "notes_on_the_results": {"notes": ["The free electrons' plasma energy is 3.73 eV (3.9 across c and 3.3 along c). The plasmon is given for light polarised across c, where the crystal conducts best. That polarisation's ε₁ first rises through zero at 0.86 eV, but with an ε₂ of 11 that is too damped to count as a plasmon. The lowest zero that is sharp, or has little loss, is the plasmon at 18.11 eV.", "Up to 8 eV, the mean ε₂ of the transitions between bands has local peaks of 17 at 1.7 eV, 13 at 3.1 eV and 8.8 at 5.7 eV. For light polarised across c, the ε₂ of the transitions between bands is already over 1 at 0.3 eV, the lowest energy that is looked at, so no onset is given. A clear window, in which it stays under 1 just above the plasmon, is looked for only where the plasmon lies under 5 eV.", "At 633 nm, by axis, ε is 8.5 + 17i across c and −1.4 + 6.1i along c. Depending on the polarisation, it reflects 46% across c and 40% along c, a contrast of 6 points.", "Between 0.5 and 5 eV, a small sphere of it in water absorbs with its most prominent peak at 4.57 eV, where its cross-section for each volume is 42 μm² per μm³ and ε is 0.01 + 6.7i for the polarisation that absorbs most. The sphere's plasmon needs ε₁ near −3.5 and a small ε₂.", "From 5.77 eV to 7.42 eV, ε₁ is negative for one polarisation and positive for another, and that is the widest of several such stretches. But to count as hyperbolic it has to be larger in size than ε₂ in both, and no such range is 0.05 eV wide. Within that stretch it comes nearest at 6.68 eV, where ε is −1.1 + 5.7i across c and 3.8 + 11i along c."]}, "run_times": {"this_property": ["r²SCAN single point with independent-particle optics (5 atoms, 800 k-points, 400-point k-mesh for the optics, 71 bands, k·p interpolation between the k-points): 48 s on 4 vCPUs (Intel Xeon)."]}}